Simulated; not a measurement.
{"formula": "Sc3MgAl", "space_group": "Cmcm", "property": "plasma frequency and Fermi velocity", "method": {"name": "r²SCAN", "program": "The DFT code and BoltzTraP2 26.3.1", "known_error": "In our tests on 28 metals, its plasma frequencies missed the measured ones by 13% in the median and were mostly too high, most of all in the magnets Fe and FeSn, at 1.7 and 2.6 times the measured."}, "notes": ["BoltzTraP2 interpolated the bands from 429 irreducible k-points. The sums over the Fermi surface are at 300 K, without spin–orbit coupling. The plasma frequency is Drude's, unscreened. All electrons are taken to have one mean free path λ, which isn't calculated. Correlations that make electrons heavier are left out.", "These are the figures of the magnetic order that is given, and can change much with that order.", "The remaining notes are on the crystal's structure and ground state.", "r²SCAN can give a metal moments that are too large, or that the real one lacks, and can choose the wrong order."], "structure": {"cell": {"a": 4.846, "b": 18.582, "c": 4.846}, "sites": [["Sc", "4c", 0, 0.0567, 0.25], ["Sc", "4c", 0, 0.2499, 0.25], ["Sc", "4c", 0, 0.4429, 0.25], ["Mg", "4c", 0, 0.6538, 0.25], ["Al", "4c", 0, 0.8447, 0.25]], "relaxed_in": "r²SCAN", "starting_structure": "a calculated one from the Alexandria database"}, "values": {"plasma_frequency_eV": 2.32, "rms_fermi_velocity_1e5_m_per_s": 2.52, "resistivity_times_mean_free_path_1e-16_ohm_m2": 24.9, "lowest_plasma_frequency_eV": 2.2, "highest_plasma_frequency_eV": 2.48, "resistivity_times_mean_free_path_along_best_axis_1e-16_ohm_m2": 23.7, "resistivity_times_mean_free_path_along_worst_axis_1e-16_ohm_m2": 26.5, "spin_polarisation_of_current_percent": -10}, "ground_state": {"method": "r²SCAN", "program": "dft", "energy_above_hull_meV_per_atom": 16, "magnetic_order": "ferrimagnetic"}, "notes_on_the_results": {"notes": ["The plasma frequency is 2.48 eV along b, 2.28 along c and 2.20 along a, with a root mean square of 2.32.", "The resistivity times λ is 23.7 × 10⁻¹⁶ Ω m² along b, 24.7 along c and 26.5 along a, with a harmonic mean of 24.9.", "The mean plasma frequency is 1.56 eV for the majority spin and 1.72 eV for the minority spin, which add in squares. In these sums the two spins have 0.35 and 0.36 states per eV and atom, with root-mean-square velocities of 2.40 and 2.62 × 10⁵ m/s. With one relaxation time, the current's spin polarisation is 10%, in favour of the minority spin."]}, "run_times": {"this_property": ["r²SCAN single point with band energies, 5 runs (10 atoms, 400 k-points, spin-polarised): from 20 s (bands at 190 k-points) to 30 s (bands at 320 k-points) on 16 vCPUs (AMD EPYC), summing to 2.1 min.", "BoltzTraP2, band interpolation and Boltzmann transport, 3 runs (10 atoms, 14 bands): from 5 s (429 irreducible k-points) to 6 s (190 irreducible k-points) on 4 vCPUs (AMD EPYC), summing to 17 s.", "Together these used 34 vCPU-minutes."]}}